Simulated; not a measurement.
{"formula": "GeAs2O4", "space_group": "P2_1/c", "property": "point defect", "of": {"defect": "interstitial As"}, "method": {"name": "DD-RSH-CAM supercell at one k-point, with the atoms held where r²SCAN left them after a search in PBEsol, and corrected for its size", "program": "VASP 6.6.1, with our DFT code for the band gap and the permittivities, and pydefect 0.10.1 for the correction"}, "notes": ["Charges from +3 to −3 were calculated, in a supercell of 84 atoms whose images lie 10.5 Å apart. There, at one mean-value k-point, away from Γ, VASP relaxed 23 defect structures with PBEsol, and then, with r²SCAN, the best at each charge that the defect held. A relaxation stops, often at its first step in the second functional, once it is predicted to gain under 4 meV more in the first or 8 meV in the second, and that gain is counted. One that runs out of steps may have up to 50 meV left. The size correction (after Kumagai and Oba) uses a static permittivity of 7.8 to 16.6 by axis.", "Each charge's spin was chosen at a k-point that splits degenerate levels, and in PBEsol unless another came close there, so a higher one may be the true one. Only its likeliest places were calculated, so a lower one may have been missed. Only the nearest neighbours are listed, so longer bonds may be left out.", "The remaining notes are on the crystal's structure and ground state.", "The gap in r²SCAN is typically 20 to 30% too narrow, by our tests."], "caution": "Some of these results are doubtful; see the notes after them.", "structure": {"cell": {"a": 6.948, "b": 11.802, "c": 5.835, "beta": 110.27}, "sites": [["Ge", "4e", 0.0034, 0.1766, 0.4376], ["As", "4e", 0.2713, 0.5867, 0.7144], ["As", "4e", 0.3775, 0.1403, -0.0005], ["O", "4e", 0.1661, 0.703, 0.5212], ["O", "4e", 0.1737, 0.2269, 0.8097], ["O", "4e", 0.2173, 0.0172, 0.972], ["O", "4e", 0.4613, 0.1056, 0.7471]], "relaxed_in": "r²SCAN", "starting_structure": "a guess, made by putting other elements into another crystal's structure, and relaxing or resizing it with learned potentials"}, "values": {"host_band_gap_eV": 5.0, "stable_charges": null, "transition_levels": [{"charges": "+3/+2", "above_valence_band_eV": 1.26, "below_conduction_band_eV": 3.74}, {"charges": "+2/0", "above_valence_band_eV": null, "below_conduction_band_eV": null}, {"charges": "0/-1", "above_valence_band_eV": 2.31, "below_conduction_band_eV": 2.69}, {"charges": "-1/-3", "above_valence_band_eV": 3.35, "below_conduction_band_eV": 1.65}]}, "ground_state": {"method": "r²SCAN", "program": "our DFT code", "energy_above_hull_meV_per_atom": 147, "magnetic_order": "none"}, "notes_on_the_results": {"notes": ["VASP then ran DD-RSH-CAM on seven of the defect's structures and on the perfect cell, with the atoms held. Those are the states that were stable in r²SCAN or might become so, and the hybrid hasn't tested any other charge. The valence-band top is the perfect cell's highest level, moved by r²SCAN's step from its k-point to the true top, and the gap of 5.0 eV is DD-RSH-CAM's by our DFT code. DD-RSH-CAM's share of exact exchange falls from 100% at short range to 25% at long range, which is the inverse of the crystal's electronic permittivity, and is half way between at 0.4 Å.", "At a charge of +1 it was run only without spin, between two states that have spin. So a lower state there may have been missed, and the level that skips it isn't settled.", "As the Fermi level rises through the gap, the defect's charge seems to go from +3 to +2, then 0, then −1, then −3. (+3/+2) lies 1.26 eV above the valence-band top and 3.74 eV below the conduction-band bottom. (+2/0) isn't settled, and came out 2.15 eV above the valence-band top and 2.85 eV below the conduction-band bottom. It takes more than one electron at once, but there the charge +1 lies 0.08 eV higher, so near that a negative U isn't shown. (0/−1) lies 2.31 eV above the valence-band top and 2.69 eV below the conduction-band bottom. (−1/−3) lies 3.35 eV above the valence-band top and 1.65 eV below the conduction-band bottom. It takes more than one electron at once (negative U), and there the charge −2 lies 0.71 eV higher.", "Counting from the valence-band top, the study from r²SCAN's energies, in HSE06's gap of 4.0 eV, has (+3/+2) at 0.60 eV; (+2/+1) at 1.14 eV; (+1/0) at 1.45 eV; (0/−1) at 1.54 eV; (−1/−3) at 2.72 eV. That puts (+3/+2) 3.38 eV, (+2/+1) 2.84 eV, (+1/0) 2.53 eV, (0/−1) 2.44 eV and (−1/−3) 1.26 eV below HSE06's conduction-band bottom.", "At a charge of +3, it has 1 O at 1.94 Å. At a charge of +2, with one unpaired electron and 50% of the atoms' spin on one As, it has 1 O at 2.02 Å and 1 Ge at 2.46 Å. At a charge of 0, with one unpaired electron and 63% of the atoms' spin on one As, it has 1 O at 1.80 Å, and one O atom has moved 1.1 Å off its site. At a charge of −1, it has 1 O at 1.85 Å, and one O atom has moved 1.2 Å off its site. At a charge of −3, it has 2 As at 2.37 to 2.43 Å, 1 Ge at 2.62 Å and 2 O at 2.81 to 2.89 Å, and one As atom has moved 1.1 Å towards it.", "At a charge of −3, DD-RSH-CAM leaves a force of 2.0 eV/Å, net of any in the perfect cell, on an atom, so that state might gain up to some tenths of an eV by relaxing.", "At a charge of +1 at least one starting structure didn't settle, or rearranged the whole cell, and is left out. The search stops at a charge of +3, though the defect has more electrons to lose. So a level may be missing where the Fermi level is low.", "In the study in r²SCAN, the last hole at a charge of +3 is bound hardly more deeply, if at all, than one that traps itself in the perfect crystal, which gains 0.59 eV with its self-interaction avoided. So it may belong or pass to the host, and that charge may not be stable. In our tests on nine oxides of Zn, Cd or main-group metals, DD-RSH-CAM's gap was always wider than the measured one, by 0.7 eV on average. So this gap may be too wide, and levels may lie nearer one edge or both than is given."], "on_the_method": {"known_error": "This sort of defect wasn't checked systematically, but donors' levels deeper than 0.1 eV were 0.4 eV from measured ones on average, and anion vacancies' 0.2 eV."}}, "run_times": {"this_property": ["Our DFT code, r²SCAN DFPT permittivity and Born charges with their ground state (28 atoms, 24 k-points, further k-points of its own for the field's response): 34 s on 16 vCPUs (Intel Xeon).", "Our DFT code, RPA@r²SCAN dielectric matrix at one q-point with its ground state (28 atoms, 3 k-points, 1,872 empty bands, 150 eV screening cutoff): 2.1 min on 16 vCPUs (Intel Xeon).", "Our DFT code, DD-RSH-CAM single point (28 atoms, 12 k-points): 2.3 min on 16 vCPUs (Intel Xeon).", "Our DFT code, DD-RSH-CAM's screened stand-in single point with band energies (28 atoms, 12 k-points, bands at 4 k-points): 3.7 min on 16 vCPUs (Intel Xeon).", "Our DFT code, r²SCAN single point (28 atoms, 24 k-points): 35 s on 4 vCPUs (Intel Xeon).", "Our DFT code, HSE06 single point with band energies (28 atoms, 12 k-points, bands at 4 k-points): 1.8 min on 16 vCPUs (AMD EPYC).", "Our DFT code, r²SCAN single point with band energies (28 atoms, 48 k-points, bands at 4 k-points): 14 s on 16 vCPUs (Intel Xeon).", "Our DFT code, r²SCAN DFPT Γ-point phonons, permittivity and Born charges with their ground state (28 atoms, 24 k-points, further k-points of its own for the field's response): 50 s on 16 vCPUs (AMD EPYC).", "pydefect, finite-size charge corrections, 33 runs: 2 to 4 s each on 4 vCPUs, summing to 88 s.", "Its runs, timed or not, include those on the perfect crystal, and the semilocal search for the defect's structures."]}}